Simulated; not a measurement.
{"material": "amorphous BaSiO₃ on SiGe", "family": "amorphous insulators on silicon, germanium and other cubic channels", "design": {"channel": "SiGe", "host": "Ba", "guest": "Si", "share": 0.5, "nitrogen": 0}, "what": "one cell of amorphous BaSiO₃", "formula": "Ba21O63Si21", "method": "Quenched from the melt with the learned potential PET-MAD, which also gave the vibrations, and relaxed with its cell in r²SCAN (our DFT code). The gap with vibrations is from one snapshot, so its difference from the gap at rest is noisy. A gap is at Γ. It passes over one filled level for every 20 anions, and up to as many empty ones that are spread over fewer than ten atoms. The optical permittivity is from r²SCAN in VASP.", "check_against_measurements": {"summary": "This method failed its check, against internal photoemission from one group on 12 channels and photoemission from seven groups on silicon. Between channels, a change in the insulator's conduction edge over the channel's valence edge was 0.68 eV off (root mean square), where 0.5 was allowed and predicting no change gives 0.70. A change of insulator was 0.69 eV off for electrons, against 0.64, and 0.87 for holes, against 0.92. Without silica, both were about twice as far off as predicting no change. Against internal photoemission, the conduction edges of insulators other than silica lay 0.5 eV too low on silicon, on average, and 0.5 eV too high on germanium. Barriers for holes were 0.7 eV too high on average, and Al₂O₃'s and HfO₂'s on silicon 0.9 to 2.3 eV too high. Nine of the alloy channels weren't compared, SiGe among them. The channel's gap, which the barrier for electrons subtracts, is unchecked, as are the density, the permittivity and the bonds.", "properties": {}}, "caveats": ["By our own rule, a cell is partly crystallised if its cations' strongest Bragg peak is over half a perfect crystal's. Glassy ones have 0.15 to 0.4 of it, and some lie between.", "The hybrid's gaps of these glasses can miss those of real films by about 2 eV either way. Silica's is 9.9 eV against a measured 8.9 (Afanas'ev and Stesmans, 2000)."], "quench_ps": 13.8, "partly_crystallised": false, "density_g_cm3": 4.028, "optical_permittivity_zz": 2.68, "gap_ev": {"r2scan": 4.307, "hse06": 5.303, "dielectric_dependent_pbe0": 7.19, "dielectric_dependent_pbe0_with_vibrations": 6.925}, "cations": {"Ba": {"anions_around": 6.143, "median_bond_angstrom": 2.725}, "Si": {"anions_around": 4.0, "median_bond_angstrom": 1.633}}, "largest_force_left_ev_angstrom": 0.046, "structure_from_learned_potential": {"lattice_angstrom": [[12.253, 0.0, 0.0], [0.0, 12.253, 0.0], [0.0, 0.0, 12.253]], "sites_fractional": [["O", 0.248, 0.4788, 0.1904], ["O", 0.8329, 0.141, 0.7396], ["O", 0.0033, 0.8483, 0.2146], ["O", 0.0829, 0.0465, 0.1835], ["O", 0.3417, 0.224, 0.9673], ["O", 0.5242, 0.0044, 0.6618], ["Si", 0.3395, 0.093, 0.9518], ["Si", 0.2961, 0.484, 0.3119], ["Si", 0.9768, 0.9728, 0.1611], ["O", 0.3894, 0.0171, 0.047], ["Ba", 0.765, 0.5165, 0.666], ["O", 0.0095, 0.4742, 0.7819], ["O", 0.0516, 0.2664, 0.8342], ["Si", 0.7601, 0.247, 0.7766], ["Si", 0.7406, 0.0653, 0.234], ["O", 0.4344, 0.0018, 0.4632], ["Ba", 0.1024, 0.8776, 0.9027], ["Si", 0.4253, 0.5722, 0.7092], ["O", 0.6975, 0.7252, 0.5885], ["O", 0.8475, 0.3465, 0.8051], ["Ba", 0.6303, 0.7955, 0.78], ["Ba", 0.4002, 0.7817, 0.0181], ["Ba", 0.0914, 0.1893, 0.0328], ["O", 0.5085, 0.595, 0.0475], ["O", 0.9141, 0.6736, 0.8029], ["O", 0.1905, 0.8091, 0.6945], ["Ba", 0.0858, 0.462, 0.5176], ["O", 0.068, 0.6976, 0.444], ["O", 0.1138, 0.673, 0.2402], ["O", 0.8079, 0.9691, 0.6155], ["Ba", 0.8772, 0.7011, 0.3338], ["O", 0.5354, 0.743, 0.4452], ["O", 0.0792, 0.627, 0.6611], ["O", 0.9858, 0.1662, 0.3671], ["Si", 0.9716, 0.3659, 0.8542], ["O", 0.7113, 0.1591, 0.1466], ["Ba", 0.4085, 0.3729, 0.0962], ["O", 0.3291, 0.225, 0.235], ["O", 0.2435, 0.804, 0.3614], ["Ba", 0.1308, 0.1215, 0.7141], ["O", 0.8132, 0.5144, 0.2656], ["O", 0.6928, 0.2954, 0.6736], ["O", 0.2515, 0.3743, 0.3831], ["Si", 0.8412, 0.0034, 0.7407], ["Ba", 0.7616, 0.3393, 0.0602], ["Ba", 0.2884, 0.9882, 0.244], ["Ba", 0.5286, 0.3599, 0.4706], ["O", 0.4458, 0.1971, 0.5793], ["O", 0.0127, 0.697, 0.0599], ["O", 0.5591, 0.4193, 0.9386], ["Si", 0.1688, 0.6978, 0.3608], ["O", 0.9583, 0.3775, 0.3468], ["Ba", 0.8201, 0.1852, 0.5157], ["Si", 0.5905, 0.6665, 0.5366], ["O", 0.9709, 0.9751, 0.7588], ["O", 0.9609, 0.396, 0.9806], ["O", 0.2015, 0.1608, 0.3962], ["O", 0.4426, 0.4532, 0.6628], ["O", 0.2982, 0.6171, 0.6873], ["O", 0.618, 0.5455, 0.4975], ["O", 0.2428, 0.5848, 0.3853], ["O", 0.1375, 0.6518, 0.8431], ["Si", 0.6261, 0.8429, 0.1563], ["Ba", 0.6445, 0.9287, 0.4676], ["O", 0.3316, 0.021, 0.6592], ["O", 0.9568, 0.9538, 0.032], ["O", 0.4991, 0.6635, 0.6415], ["O", 0.5068, 0.8054, 0.1977], ["Si", 0.0835, 0.1486, 0.4604], ["O", 0.4309, 0.078, 0.8455], ["Ba", 0.8286, 0.7739, 0.9863], ["Si", 0.553, 0.5514, 0.9303], ["O", 0.7242, 0.7629, 0.1983], ["Si", 0.4325, 0.0696, 0.5737], ["O", 0.6876, 0.2224, 0.882], ["O", 0.0742, 0.0326, 0.518], ["O", 0.6257, 0.8472, 0.0221], ["Si", 0.0861, 0.7652, 0.1451], ["Si", 0.9889, 0.2652, 0.278], ["O", 0.4249, 0.8641, 0.8029], ["O", 0.9259, 0.2611, 0.1669], ["Ba", 0.4923, 0.2874, 0.7841], ["O", 0.1185, 0.2852, 0.2435], ["Si", 0.0211, 0.6056, 0.7845], ["O", 0.8625, 0.0099, 0.2198], ["O", 0.2208, 0.0529, 0.9075], ["O", 0.651, 0.9667, 0.2033], ["O", 0.6611, 0.6089, 0.8792], ["O", 0.4503, 0.5866, 0.8395], ["Ba", 0.999, 0.8525, 0.5827], ["Ba", 0.6206, 0.0531, 0.9866], ["Si", 0.8365, 0.4421, 0.3756], ["Ba", 0.3503, 0.8142, 0.5353], ["O", 0.8783, 0.5204, 0.476], ["Ba", 0.0428, 0.4936, 0.1409], ["Si", 0.424, 0.9825, 0.7533], ["O", 0.4265, 0.4759, 0.3126], ["O", 0.7459, 0.3545, 0.409], ["O", 0.7634, 0.9504, 0.8334], ["Si", 0.1892, 0.6828, 0.7201], ["Ba", 0.575, 0.6149, 0.2643], ["O", 0.1933, 0.8218, 0.0966], ["Si", 0.233, 0.2602, 0.3121], ["O", 0.0677, 0.2475, 0.5464], ["O", 0.7229, 0.0892, 0.3618]]}, "structure_after_r2scan": {"lattice_angstrom": [[11.92, 0.528, 0.07], [0.528, 12.834, 0.072], [0.07, 0.072, 12.099]], "sites_fractional": [["O", 0.2312, 0.4699, 0.1972], ["O", 0.8538, 0.1383, 0.7196], ["O", 0.0176, 0.861, 0.1951], ["O", 0.9941, 0.0124, 0.0393], ["O", 0.3606, 0.2407, 0.9637], ["O", 0.5551, 0.0607, 0.6547], ["Si", 0.3701, 0.1155, 0.9518], ["Si", 0.2718, 0.4765, 0.322], ["Si", 0.9283, 0.9393, 0.123], ["O", 0.4163, 0.0449, 0.0541], ["Ba", 0.7368, 0.5006, 0.6833], ["O", 0.9981, 0.4709, 0.7705], ["O", 0.0653, 0.2785, 0.8556], ["Si", 0.775, 0.2413, 0.7644], ["Si", 0.7239, 0.0577, 0.2304], ["O", 0.448, 0.032, 0.4725], ["Ba", 0.0212, 0.8399, 0.8965], ["Si", 0.4404, 0.5825, 0.7239], ["O", 0.6958, 0.7287, 0.5834], ["O", 0.8577, 0.3352, 0.7909], ["Ba", 0.6668, 0.7811, 0.7954], ["Ba", 0.3724, 0.85, 0.9912], ["Ba", 0.1036, 0.166, 0.0359], ["O", 0.5224, 0.5878, 0.0681], ["O", 0.901, 0.6679, 0.8068], ["O", 0.1902, 0.7878, 0.7179], ["Ba", 0.0719, 0.4335, 0.5365], ["O", 0.0136, 0.6953, 0.4067], ["O", 0.173, 0.7072, 0.2462], ["O", 0.8357, 0.9874, 0.5765], ["Ba", 0.8087, 0.6727, 0.3831], ["O", 0.5111, 0.7818, 0.4681], ["O", 0.0779, 0.6225, 0.6565], ["O", 0.0185, 0.1464, 0.3628], ["Si", 0.9686, 0.3717, 0.8564], ["O", 0.6903, 0.1494, 0.1425], ["Ba", 0.4077, 0.3908, 0.0961], ["O", 0.3599, 0.248, 0.2419], ["O", 0.2134, 0.7604, 0.4527], ["Ba", 0.1277, 0.1157, 0.7304], ["O", 0.8321, 0.5047, 0.2638], ["O", 0.7003, 0.2926, 0.6634], ["O", 0.2403, 0.3672, 0.3898], ["Si", 0.8592, 0.0068, 0.707], ["Ba", 0.7528, 0.3213, 0.0628], ["Ba", 0.4389, 0.0542, 0.2594], ["Ba", 0.534, 0.3901, 0.4716], ["O", 0.4422, 0.2337, 0.5651], ["O", 0.01, 0.6772, 0.1008], ["O", 0.5636, 0.4234, 0.9409], ["Si", 0.1457, 0.6865, 0.3773], ["O", 0.9598, 0.3491, 0.3571], ["Ba", 0.8179, 0.1832, 0.4896], ["Si", 0.5761, 0.6903, 0.5413], ["O", 0.9897, 0.9685, 0.7321], ["O", 0.9312, 0.4169, 0.9752], ["O", 0.2351, 0.1594, 0.3931], ["O", 0.4998, 0.4742, 0.6812], ["O", 0.3043, 0.596, 0.698], ["O", 0.5994, 0.5834, 0.4743], ["O", 0.1945, 0.5613, 0.3974], ["O", 0.1264, 0.6263, 0.8448], ["Si", 0.6022, 0.8471, 0.155], ["Ba", 0.6517, 0.9326, 0.4889], ["O", 0.3553, 0.0671, 0.6711], ["O", 0.8505, 0.8716, 0.0471], ["O", 0.4995, 0.6778, 0.6581], ["O", 0.4695, 0.8514, 0.1888], ["Si", 0.1187, 0.1347, 0.4615], ["O", 0.4758, 0.0922, 0.8555], ["Ba", 0.792, 0.6774, 0.0523], ["Si", 0.5568, 0.5511, 0.9441], ["O", 0.6736, 0.7539, 0.2233], ["Si", 0.4453, 0.1114, 0.5725], ["O", 0.7063, 0.2158, 0.8745], ["O", 0.1363, 0.0215, 0.5171], ["O", 0.6151, 0.8345, 0.0213], ["Si", 0.096, 0.7594, 0.1439], ["Si", 0.0035, 0.249, 0.2796], ["O", 0.471, 0.8983, 0.7728], ["O", 0.9331, 0.2453, 0.1711], ["Ba", 0.5015, 0.2953, 0.789], ["O", 0.1333, 0.2691, 0.2379], ["Si", 0.0116, 0.5964, 0.7781], ["O", 0.8529, 0.0059, 0.2175], ["O", 0.2593, 0.0675, 0.904], ["O", 0.643, 0.9617, 0.1958], ["O", 0.6706, 0.5944, 0.8907], ["O", 0.4532, 0.6, 0.8566], ["Ba", 0.0283, 0.8563, 0.5473], ["Ba", 0.6809, 0.0272, 0.9688], ["Si", 0.835, 0.425, 0.3696], ["Ba", 0.3327, 0.8664, 0.5677], ["O", 0.8577, 0.4847, 0.4854], ["Ba", 0.0285, 0.4854, 0.1472], ["Si", 0.4649, 0.0195, 0.7486], ["O", 0.4043, 0.4851, 0.3262], ["O", 0.7348, 0.35, 0.3785], ["O", 0.7746, 0.9513, 0.7881], ["Si", 0.1878, 0.665, 0.7267], ["Ba", 0.4756, 0.6664, 0.2778], ["O", 0.1774, 0.7984, 0.0476], ["Si", 0.2491, 0.2614, 0.3142], ["O", 0.0816, 0.226, 0.5482], ["O", 0.6936, 0.0835, 0.3573]]}, "run_times": ["r²SCAN and HSE06 on the channel's crystal in our DFT code (8 atoms): 40 s on 16 vCPUs (AMD EPYC).", "melt, quench and vibrations of the glass with PET-MAD, 6 runs (105 atoms): 1,019 to 1,570 s each on 4 vCPUs (AMD EPYC, Intel Xeon).", "r²SCAN relaxation of the glass in our DFT code, 6 runs (105 atoms): 133 to 418 s each on 16 vCPUs (AMD EPYC).", "levels of the glass in our DFT code, once with HSE06 and twice with dielectric-dependent PBE0, 6 runs (105 atoms): 228 to 705 s each on 16 vCPUs (AMD EPYC, Intel Xeon).", "melt and quench of the insulator on the channel with PET-MAD, 10 runs (224 atoms): 584 to 1,225 s each on 16 vCPUs (AMD EPYC, Intel Xeon).", "r²SCAN relaxation of the stack in our DFT code, 10 runs (224 atoms): 192 to 566 s each on 16 vCPUs (Intel Xeon)."]}